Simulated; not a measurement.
{"formula": "Sc3IrGa3Ge2", "space_group": "P-62m", "property": "surface energy and work function", "of": {"face": "(0 0 0 1)", "terminations": ["Sc3Ir, with Ga3Ge2 at 2.02 Å beneath it as cut", "Ga3Ge2, with Sc3Ir at 2.02 Å beneath it as cut"]}, "method": {"name": "r²SCAN on a slab", "program": "dft", "known_error": "In our r²SCAN tests, work functions were 0.2 eV too low on average and up to 0.7 (37 faces of 16 crystals), and five elements' mean surface energies within 21% of measurement; compounds' are untested."}, "notes": ["The surface stress is rough: in our test on one face of a metal, it went from 0.8 to 1.9 N/m with the mesh and the thickness.", "The cut breaks 23.3 Sc–Ga (3.08 to 3.13 Å), 15.6 Sc–Ge (2.86 Å) and 7.8 Ir–Ga (2.58 Å) bonds per nm², for the two new faces together.", "The slab's two sides differ, so its energy and stress are their means, and any pair of numbers is in the order of the terminations.", "The slab is bare and stoichiometric. A learned potential (PET-OMat) chose its cut and starting positions, from which r²SCAN relaxed it, with its middle held. A reconstruction may have been missed, and no other thickness was tried.", "The values leave out spin–orbit coupling."], "structure": {"cell": {"a": 6.672, "c": 4.049}, "sites": [["Sc", "3f", 0.4116, 0, 0], ["Ir", "1a", 0, 0, 0], ["Ga", "3g", 0.7598, 0, 0.5], ["Ge", "2d", "1/3", "2/3", 0.5]], "relaxed_in": "r²SCAN", "starting_structure": "a calculated one from the Alexandria database", "slab": {"atoms": 27, "thickness_A": 12.1, "surface_cell": {"a": 6.67, "b": 6.67, "gamma": 120.0}}}, "values": {"mean_surface_energy_J_per_m2": 2.01, "work_function_eV": [4.04, 4.99], "mean_tensile_surface_stress_averaged_over_directions_N_per_m": 1.7, "outer_atoms_move_out_from_slab_middle_A": [{"Sc": -0.03, "Ir": -0.11}, {"Ga": -0.06, "Ge": 0.18}]}, "ground_state": {"method": "r²SCAN", "program": "dft", "energy_above_hull_meV_per_atom": 0, "magnetic_order": "none"}, "run_times": {"this_property": ["The learned potential PET-OMat, first guess at the structure, which DFT may not use (9 atoms): 11 s on 4 vCPUs (AMD EPYC).", "The learned potential PET-OMat, screening and relaxations of candidate slabs, 3 runs (at most 112 atoms): from 36 s (1 face) to 5.3 min (11 faces) on 16 vCPUs, summing to 7.0 min.", "r²SCAN relaxation in a fixed cell, 3 runs (cell with vacuum): from 24 s (27 atoms, 36 k-points, 6 steps) to 88 s (36 atoms, 36 k-points, 6 steps) on 16 vCPUs, summing to 2.8 min.", "r²SCAN single point, 3 runs (cell with vacuum): from 29 s (27 atoms, 81 k-points) to 36 s (36 atoms, 70 k-points) on 16 vCPUs, summing to 97 s.", "r²SCAN single point, 3 runs (9 atoms): from 21 s (1,377 k-points) to 71 s (1,512 k-points) on 4 vCPUs (AMD EPYC), summing to 2.3 min.", "Together these used 3.2 vCPU-hours.", "These runs were for 3 cuts of its faces together."]}}